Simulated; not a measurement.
{"formula": "Cu2V3(P5TeO20)(PO4)", "space_group": "P1", "property": "electric field gradients and quadrupole couplings", "method": {"name": "r²SCAN+U (U = 1 eV on V)", "program": "dft", "known_error": "In our tests on 74 crystals, none a known magnet or with a U, 83 quadrupole couplings lay typically 10% from the measured ones, but small ones can be far off, and in four salts with nearly degenerate d orbitals Fe's Mössbauer splittings were mostly 1.6 to 3 times too large."}, "notes": ["The gradients are for atoms at rest. Vzz is the tensor's principal value of largest size. A coupling is the size of eQVzz/h, for the isotope's tabulated quadrupole moment Q (Stone, IAEA, INDC(NDS)-0833, 2021). A site's number counts its element's sites in the structure's order.", "Spin–orbit coupling is left out, which can move the gradients at and beside Te. In our tests it moved some heavy elements' by next to nothing, and Bi's in Bi₂Se₃ by over half.", "The gradients are those of the magnetic state, whose order, uneven filling of the orbitals or slight distortion can give a site a gradient or an asymmetry that the structure's symmetry forbids. Where it makes a site's atoms differ, the largest is given. An NQR line leaves out the hyperfine field of that order, which would split it.", "The remaining notes are on the crystal's structure and ground state.", "r²SCAN binds monovalent Cu in oxides too weakly against divalent Cu and the metal, by about 0.1 eV for each Cu atom in our test against measurement. So it makes Cu₂O unstable against CuO and Cu, though the real one is stable.", "r²SCAN+U can choose the wrong magnetic order, or give one to a crystal that really has none.", "With a U, an order of the d orbitals can distort a crystal far more than it really does."], "caution": "Some of these results are doubtful; see the notes after them.", "structure": {"cell": {"a": 8.363, "b": 8.368, "c": 8.422, "alpha": 117.81, "beta": 118.77, "gamma": 91.29}, "sites": [["Cu", "1a", 0, 0, 0], ["Cu", "1a", 0.4949, 0.4356, 0.9914], ["V", "1a", 0.139, 0.7688, 0.6829], ["V", "1a", 0.3401, 0.5864, 0.2589], ["V", "1a", 0.8407, 0.0876, 0.2868], ["P", "1a", 0.0643, 0.1746, 0.7818], ["P", "1a", 0.2405, 0.3923, 0.5032], ["P", "1a", 0.408, 0.9152, 0.1807], ["P", "1a", 0.5502, 0.9416, 0.7701], ["P", "1a", 0.7379, 0.4824, 0.4593], ["P", "1a", 0.9403, 0.6651, 0.1973], ["O", "1a", 0.0136, 0.644, 0.3895], ["O", "1a", 0.0853, 0.6255, 0.1343], ["O", "1a", 0.088, 0.1938, 0.3412], ["O", "1a", 0.1213, 0.9967, 0.6958], ["O", "1a", 0.1892, 0.5327, 0.6528], ["O", "1a", 0.2197, 0.9088, 0.9981], ["O", "1a", 0.2503, 0.351, 0.9591], ["O", "1a", 0.2929, 0.4503, 0.3866], ["O", "1a", 0.3947, 0.8543, 0.7784], ["O", "1a", 0.4021, 0.7193, 0.1428], ["O", "1a", 0.41, 0.0521, 0.3868], ["O", "1a", 0.4235, 0.3707, 0.6798], ["O", "1a", 0.5209, 0.8126, 0.5523], ["O", "1a", 0.5377, 0.1383, 0.8002], ["O", "1a", 0.5756, 0.5135, 0.2913], ["O", "1a", 0.5836, 0.9988, 0.202], ["O", "1a", 0.6582, 0.4338, 0.5679], ["O", "1a", 0.7404, 0.504, 0.0153], ["O", "1a", 0.7471, 0.9708, 0.9605], ["O", "1a", 0.7969, 0.3287, 0.3336], ["O", "1a", 0.9015, 0.6755, 0.6392], ["O", "1a", 0.9086, 0.8535, 0.2394], ["O", "1a", 0.9339, 0.1985, 0.5971], ["O", "1a", 0.9599, 0.1579, 0.8838], ["Te", "1a", 0.6317, 0.2648, 0.6778]], "relaxed_in": "r²SCAN+U (U = 1 eV on V)", "starting_structure": "a calculated one from the Materials Project"}, "values": {"sites": {"Cu1": {"Vzz_1e21_V_per_m2": -16.2, "asymmetry": 0.31, "Vzz_axis": "at 86° to its shortest bond (to O)", "isotope": "63Cu", "quadrupole_coupling_size_MHz": 86.2, "highest_NQR_line_MHz": 43.8}, "Cu2": {"Vzz_1e21_V_per_m2": -16.2, "asymmetry": 0.3, "Vzz_axis": "at 89° to its shortest bond (to O)", "isotope": "63Cu", "quadrupole_coupling_size_MHz": 86.2, "highest_NQR_line_MHz": 43.7}, "V1": {"Vzz_1e21_V_per_m2": 8.03, "asymmetry": 0.47, "isotope": "51V", "quadrupole_coupling_size_MHz": 10.1, "highest_NQR_line_MHz": 2.11}, "V2": {"Vzz_1e21_V_per_m2": -7.66, "asymmetry": 0.76, "isotope": "51V", "quadrupole_coupling_size_MHz": 9.63, "highest_NQR_line_MHz": 1.94}, "V3": {"Vzz_1e21_V_per_m2": -6.41, "asymmetry": 0.27, "isotope": "51V", "quadrupole_coupling_size_MHz": 8.06, "highest_NQR_line_MHz": 1.71}, "P1": {"Vzz_1e21_V_per_m2": -1.71, "asymmetry": 0.27}, "P2": {"Vzz_1e21_V_per_m2": 5.05, "asymmetry": 0.25}, "P3": {"Vzz_1e21_V_per_m2": 2.65, "asymmetry": 0.67}, "P4": {"Vzz_1e21_V_per_m2": -1.53, "asymmetry": 0.29}, "P5": {"Vzz_1e21_V_per_m2": -1.76, "asymmetry": 0.37}, "P6": {"Vzz_1e21_V_per_m2": -2.52, "asymmetry": 0.62}, "O1": {"Vzz_1e21_V_per_m2": 9.7, "asymmetry": 0.28, "isotope": "17O", "quadrupole_coupling_size_MHz": 6.01, "highest_NQR_line_MHz": 1.78}, "O2": {"Vzz_1e21_V_per_m2": 9.08, "asymmetry": 0.24, "isotope": "17O", "quadrupole_coupling_size_MHz": 5.62, "highest_NQR_line_MHz": 1.67}, "O3": {"Vzz_1e21_V_per_m2": 9.43, "asymmetry": 0.45, "isotope": "17O", "quadrupole_coupling_size_MHz": 5.84, "highest_NQR_line_MHz": 1.69}, "O4": {"Vzz_1e21_V_per_m2": 9.53, "asymmetry": 0.22, "isotope": "17O", "quadrupole_coupling_size_MHz": 5.9, "highest_NQR_line_MHz": 1.75}, "O5": {"Vzz_1e21_V_per_m2": 9.64, "asymmetry": 0.23, "isotope": "17O", "quadrupole_coupling_size_MHz": 5.96, "highest_NQR_line_MHz": 1.77}, "O6": {"Vzz_1e21_V_per_m2": 9.3, "asymmetry": 0.93, "isotope": "17O", "quadrupole_coupling_size_MHz": 5.76, "highest_NQR_line_MHz": 1.54}, "O7": {"Vzz_1e21_V_per_m2": -9.24, "asymmetry": 0.98, "isotope": "17O", "quadrupole_coupling_size_MHz": 5.72, "highest_NQR_line_MHz": 1.52}, "O8": {"Vzz_1e21_V_per_m2": 10.7, "asymmetry": 0.14, "isotope": "17O", "quadrupole_coupling_size_MHz": 6.6, "highest_NQR_line_MHz": 1.97}, "O9": {"Vzz_1e21_V_per_m2": 10.3, "asymmetry": 0.21, "isotope": "17O", "quadrupole_coupling_size_MHz": 6.37, "highest_NQR_line_MHz": 1.89}, "O10": {"Vzz_1e21_V_per_m2": 9.52, "asymmetry": 0.51, "isotope": "17O", "quadrupole_coupling_size_MHz": 5.89, "highest_NQR_line_MHz": 1.69}, "O11": {"Vzz_1e21_V_per_m2": 11.6, "asymmetry": 0.49, "isotope": "17O", "quadrupole_coupling_size_MHz": 7.18, "highest_NQR_line_MHz": 2.06}, "O12": {"Vzz_1e21_V_per_m2": -12.8, "asymmetry": 0.94, "isotope": "17O", "quadrupole_coupling_size_MHz": 7.93, "highest_NQR_line_MHz": 2.12}, "O13": {"Vzz_1e21_V_per_m2": 9.6, "asymmetry": 0.23, "isotope": "17O", "quadrupole_coupling_size_MHz": 5.94, "highest_NQR_line_MHz": 1.76}, "O14": {"Vzz_1e21_V_per_m2": 10.5, "asymmetry": 0.86, "isotope": "17O", "quadrupole_coupling_size_MHz": 6.47, "highest_NQR_line_MHz": 1.75}, "O15": {"Vzz_1e21_V_per_m2": 9.32, "asymmetry": 0.88, "isotope": "17O", "quadrupole_coupling_size_MHz": 5.77, "highest_NQR_line_MHz": 1.55}, "O16": {"Vzz_1e21_V_per_m2": 10.1, "asymmetry": 0.09, "isotope": "17O", "quadrupole_coupling_size_MHz": 6.24, "highest_NQR_line_MHz": 1.87}, "O17": {"Vzz_1e21_V_per_m2": 12.6, "asymmetry": 0.15, "isotope": "17O", "quadrupole_coupling_size_MHz": 7.81, "highest_NQR_line_MHz": 2.33}, "O18": {"Vzz_1e21_V_per_m2": -11.0, "asymmetry": 0.7, "isotope": "17O", "quadrupole_coupling_size_MHz": 6.78, "highest_NQR_line_MHz": 1.89}, "O19": {"Vzz_1e21_V_per_m2": 9.56, "asymmetry": 0.82, "isotope": "17O", "quadrupole_coupling_size_MHz": 5.92, "highest_NQR_line_MHz": 1.61}, "O20": {"Vzz_1e21_V_per_m2": 9.94, "asymmetry": 0.12, "isotope": "17O", "quadrupole_coupling_size_MHz": 6.15, "highest_NQR_line_MHz": 1.84}, "O21": {"Vzz_1e21_V_per_m2": 9.43, "asymmetry": 0.41, "isotope": "17O", "quadrupole_coupling_size_MHz": 5.84, "highest_NQR_line_MHz": 1.7}, "O22": {"Vzz_1e21_V_per_m2": 10.1, "asymmetry": 0.17, "isotope": "17O", "quadrupole_coupling_size_MHz": 6.27, "highest_NQR_line_MHz": 1.87}, "O23": {"Vzz_1e21_V_per_m2": 9.08, "asymmetry": 0.35, "isotope": "17O", "quadrupole_coupling_size_MHz": 5.62, "highest_NQR_line_MHz": 1.65}, "O24": {"Vzz_1e21_V_per_m2": 8.36, "asymmetry": 0.8, "isotope": "17O", "quadrupole_coupling_size_MHz": 5.18, "highest_NQR_line_MHz": 1.42}, "Te": {"Vzz_1e21_V_per_m2": -31.0, "asymmetry": 0.04}}}, "ground_state": {"method": "r²SCAN+U", "program": "dft", "energy_above_hull_meV_per_atom": 41, "magnetic_order": "ferrimagnetic"}, "notes_on_the_results": {"notes": ["By Löwdin's projections, Cu1's d orbitals hold 9.36 electrons, and dxy + dx²−y² − (dxz + dyz)/2 − dz² is −0.55, with z along the axis of Vzz; Cu2's d orbitals hold 9.33 electrons, and dxy + dx²−y² − (dxz + dyz)/2 − dz² is −0.58, with z along the axis of Vzz. These counts move charge from anions to cations, so they compare only between sites with like neighbours, and to about 0.03 electron. A positive imbalance makes Vzz more positive, but uneven p orbitals, which aren't counted, often outweigh it.", "Where the asymmetry is near 1, Vzz's sign and axis say little.", "The remaining notes are on the crystal's structure and ground state.", "The crystal's relaxation moved far from the starting structure.", "The crystal's relaxation began in space group R3 with 36 atoms in the primitive cell, and didn't keep that symmetry.", "The electrons with a U may settle in several states, and this is the lowest that a search found in this cell.", "The ground state's band edges weren't searched for again with spin–orbit coupling, so its gap with that may be too wide.", "The crystal has moments on Cu, which has no U, and in our tests on such compounds so narrow a gap in r²SCAN+U was typically a seventh of HSE06's."]}, "run_times": {"this_property": ["r²SCAN+U single point with electric field gradients, 2 runs (36 atoms, spin-polarised): 3.9 min (5×5×5 k-mesh) and 10 min (6×6×6 k-mesh) on 16 vCPUs (AMD EPYC).", "r²SCAN+U single point (36 atoms, 6×6×6 k-mesh, spin-polarised): 8.8 min on 16 vCPUs (AMD EPYC).", "Together these used 6.1 vCPU-hours."]}}